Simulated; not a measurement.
{"formula": "Zn2MoO4(TeO3)", "space_group": "P2_1", "property": "second-order optical susceptibility", "method": {"name": "r²SCAN perturbation theory to third order, for the electrons at low frequency with the ions held", "program": "The DFT code, with our own scripts for the figures over directions", "known_error": "In our tests on 17 crystals with gaps over 1.5 eV in r²SCAN, a main entry was typically 15% from the one measured with infrared light and at worst 3 times it, in NaNO₂, and small entries were far rougher."}, "notes": ["The response has local fields but no excitons, and keeps r²SCAN's own gap, which is about 3.8 eV on its k-mesh, though a mesh can miss the band edges.", "d is half of χ⁽²⁾, in Voigt's notation with x along a, y along b and z normal to both. Symmetry, and Kleinman's at low frequency, gives the entries that aren't listed, and all change sign in the inverted crystal.", "A powder's d is Kurtz and Perry's root mean square over orientations, which ignores phase matching. The largest d is a size, without its sign.", "r²SCAN can make the gap of an oxide of Zn far too narrow and the electrons' response too large, as in our tests it made ZnO's d₃₃ three times what Zu et al. (arXiv:2304.14532) measured.", "The values leave out spin–orbit coupling.", "The remaining notes are on the crystal's structure and ground state.", "In a wide-gap oxide of Ti, V, Nb, Ta, Mo or W, the gap in r²SCAN is typically 0 to 15% below the measured edge of absorption, by our tests."], "values": {"powder_d_pm_per_V": 0.91, "largest_d_with_pump_and_harmonic_polarised_alike_pm_per_V": 1.61, "light_polarised_for_that_d": "at θ = 64° from z and φ = 137° from x", "d_pm_per_V": {"d16": -0.93, "d14": 0.59, "d23": -0.42, "d22": -0.41}, "refractive_indices_for_light_polarised": {"at θ = 53° from z and φ = 180° from x": 1.93, "along b": 1.933, "at θ = 37° from z and φ = 0° from x": 2.001}, "miller_ratio_pm_per_V": 0.041}, "structure": {"cell": {"a": 5.163, "b": 8.43, "c": 7.267, "beta": 99.53}, "sites": [["Zn", "2a", 0.0233, 0, 0.2616], ["Zn", "2a", 0.4476, 0.176, 0.9859], ["Mo", "2a", 0.4227, 0.67, 0.4832], ["Te", "2a", 0.0141, 0.8886, 0.8574], ["O", "2a", 0.1882, 0.346, 0.954], ["O", "2a", 0.2057, 0.6972, 0.8689], ["O", "2a", 0.2212, 0.5204, 0.5522], ["O", "2a", 0.2454, 0.8484, 0.4473], ["O", "2a", 0.2522, 0.9891, 0.0487], ["O", "2a", 0.2872, 0.1935, 0.3453], ["O", "2a", 0.4966, 0.1096, 0.7337]], "relaxed_in": "r²SCAN", "starting_structure": "a measured one from the Crystallography Open Database"}, "ground_state": {"method": "r²SCAN", "program": "dft", "energy_above_hull_meV_per_atom": 0, "magnetic_order": "none"}, "notes_on_the_results": {"notes": ["Miller's ratio is the powder's d over the cube of the mean linear susceptibility. The run bounds its own numerical error at 0.01 pm/V in an entry of d."]}, "run_times": {"this_property": ["r²SCAN DFPT Raman tensors and χ⁽²⁾ with their ground state (22 atoms, 18 k-points, 36-point k-mesh for the density and further k-points of its own for the field's response): 1.9 min on 16 vCPUs (AMD EPYC)."]}}